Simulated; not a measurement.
{"formula": "Zr4NiPt", "space_group": "I422", "property": "Bader charges", "method": {"name": "r²SCAN, with Bader's analysis of the density", "program": "our DFT code", "known_error": "In our tests on over 100 crystals, our DFT code's and VASP's mean charges of an element differed by 0.01 e in the median, and by about 0.3 e at most, in perchlorates, where our DFT code's match a calculation with all the electrons."}, "notes": ["A Bader charge is not an oxidation state: in a salt it's usually smaller, and in an alloy it also counts how the atoms share the space.", "Our own script averages the atoms' charges, and gives any maximum of the density on a bond between two like atoms of a non-metal or metalloid to those atoms.", "Electrons between the atoms, as in an electride, count as an atom's unless the density has a maximum there.", "The values leave out spin–orbit coupling."], "values": {"mean_charges_e": {"Zr": 0.85, "Ni": -1.23, "Pt": -2.16}, "mean_basin_volumes_Å3": {"Zr": 18.4, "Ni": 17.9, "Pt": 24.7}}, "structure": {"cell": {"a": 6.603, "c": 5.325}, "sites": [["Zr", "8j", 0.3386, 0.8386, 0.25], ["Ni", "2a", 0, 0, 0], ["Pt", "2b", 0, 0, 0.5]], "relaxed_in": "r²SCAN", "starting_structure": "a calculated one from the Alexandria database"}, "ground_state": {"method": "r²SCAN", "program": "our DFT code", "energy_above_hull_meV_per_atom": 3, "magnetic_order": "none"}, "run_times": {"this_property": ["Our DFT code, r²SCAN single point with Bader charges (6 atoms, 768 k-points): 23 s on 4 vCPUs (AMD EPYC)."]}}